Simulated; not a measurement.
{"formula": "BaCa4Zn", "space_group": "P4/mmm", "property": "electric field gradients and quadrupole couplings", "method": {"name": "r²SCAN", "program": "dft", "known_error": "These runs use the DFT code's usual PAW data, as the ground state did."}, "notes": ["The gradients are for atoms at rest. Vzz is the tensor's principal value of largest size. A coupling is the size of eQVzz/h, for the isotope's tabulated quadrupole moment Q (Stone, IAEA, INDC(NDS)-0833, 2021). A site's number counts its element's sites in the structure's order.", "The gradients are those of the magnetic state, whose order, uneven filling of the orbitals or slight distortion can give a site a gradient or an asymmetry that the structure's symmetry forbids. Where it makes a site's atoms differ, the largest is given. An NQR line leaves out the hyperfine field of that order, which would split it.", "The remaining notes are on the crystal's structure and ground state.", "r²SCAN can give a metal moments that are too large, or that the real one lacks, and can choose the wrong order."], "caution": "Some of these results are doubtful; see the notes after them.", "structure": {"cell": {"a": 3.839, "c": 16.089}, "sites": [["Ba", "1a", 0, 0, 0], ["Ca", "2g", 0, 0, 0.3922], ["Ca", "2h", 0.5, 0.5, 0.2085], ["Zn", "1d", 0.5, 0.5, 0.5]], "relaxed_in": "r²SCAN", "starting_structure": "a calculated one from the Alexandria database"}, "values": {"sites": {"Ba": {"Vzz_1e21_V_per_m2": -8.31, "asymmetry": 0.0, "isotope": "137Ba", "quadrupole_coupling_size_MHz": 47.4, "highest_NQR_line_MHz": 23.7}, "Ca1": {"Vzz_1e21_V_per_m2": 0.76, "asymmetry": 0.0, "isotope": "43Ca", "quadrupole_coupling_size_MHz": 0.75, "highest_NQR_line_MHz": 0.161}, "Ca2": {"Vzz_1e21_V_per_m2": -1.15, "asymmetry": 0.0, "isotope": "43Ca", "quadrupole_coupling_size_MHz": 1.14, "highest_NQR_line_MHz": 0.244}, "Zn": {"Vzz_1e21_V_per_m2": 0.1, "asymmetry": 0.0, "Vzz_axis": "along c", "isotope": "67Zn", "quadrupole_coupling_size_MHz": 0.291, "highest_NQR_line_MHz": 0.087}}}, "ground_state": {"method": "r²SCAN", "program": "dft", "energy_above_hull_meV_per_atom": null, "magnetic_order": "ferromagnetic", "kind_of_order_is_decided_in_this_method": false}, "notes_on_the_results": {"notes": ["At Zn, a coarser mesh of k-points changes the gradient by 34%.", "At Ba, Ca1 and Ca2, a coarser mesh of k-points may change the gradient by up to a quarter, or by 0.04 × 10²¹ V/m² where it is small.", "The remaining notes are on the crystal's structure and ground state.", "The magnetic order is undecided, since no order with opposed spins was tried.", "We don't give the energy above the hull, which is in doubt."]}, "run_times": {"this_property": ["r²SCAN single point with electric field gradients (6 atoms, 1,734 k-points, spin-polarised): 3.4 min on 4 vCPUs (Intel Xeon).", "r²SCAN single point with electric field gradients on a coarser k-mesh as a check (6 atoms, 864 k-points, spin-polarised): 1.7 min on 4 vCPUs (Intel Xeon).", "Together these used 20 vCPU-minutes."]}}